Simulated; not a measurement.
{"formula": "Ag3BiTe3", "space_group": "R-3", "property": "Bader charges", "method": {"name": "r²SCAN+rVV10, with Bader's analysis of the density", "program": "our DFT code", "known_error": "In our tests on over 100 crystals, our DFT code's and VASP's mean charges of an element differed by 0.01 e in the median, and by about 0.3 e at most, in perchlorates, where our DFT code's match a calculation with all the electrons."}, "notes": ["A Bader charge is not an oxidation state: in a salt it's usually smaller, and in an alloy it also counts how the atoms share the space.", "Our own script averages the atoms' charges, and gives any maximum of the density on a bond between two like atoms of a non-metal or metalloid to those atoms.", "The values leave out spin–orbit coupling.", "The remaining notes are on the crystal's structure and ground state.", "The ground state's two gaps alone don't show whether spin–orbit coupling has inverted the bands.", "r²SCAN+rVV10 puts Cu's and Ag's filled d levels too high, so such a compound's gap is typically 0.6 to 1.1 eV too narrow, and can close.", "With spin–orbit coupling a gap in r²SCAN+rVV10 is usually too narrow, unless the bands are inverted, so it needn't be nearer the real one than the gap without."], "structure": {"cell": {"a": 7.717, "c": 22.679}, "sites": [["Ag", "18f", 0.0085, 0.3693, 0.3658], ["Bi", "6c", 0, 0, 0.1681], ["Te", "18f", 0.0005, 0.685, 0.4256]], "relaxed_in": "r²SCAN+rVV10", "starting_structure": "a calculated one from the Alexandria database"}, "values": {"mean_charges_e": {"Ag": 0.15, "Bi": 0.82, "Te": -0.43}, "mean_basin_volumes_Å3": {"Ag": 21.7, "Bi": 25.9, "Te": 34.7}}, "ground_state": {"method": "r²SCAN+rVV10", "program": "our DFT code", "energy_above_hull_meV_per_atom": 35, "magnetic_order": "none"}, "run_times": {"this_property": ["Our DFT code, r²SCAN+rVV10 single point with Bader charges (14 atoms, 100 k-points): 15 s on 16 vCPUs (AMD EPYC)."]}}